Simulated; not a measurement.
{"formula": "LaZn2Sn2", "space_group": "I4/mmm", "property": "Bader charges", "method": {"name": "r²SCAN, with Bader's analysis of the density", "program": "our DFT code", "known_error": "In our tests on over 100 crystals, our DFT code's and VASP's mean charges of an element differed by 0.01 e in the median, and by about 0.3 e at most, in perchlorates, where our DFT code's match a calculation with all the electrons."}, "notes": ["A Bader charge is not an oxidation state: in a salt it's usually smaller, and in an alloy it also counts how the atoms share the space.", "Our own script averages the atoms' charges, and gives any maximum of the density on a bond between two like atoms of a non-metal or metalloid to those atoms.", "Electrons between the atoms, as in an electride, count as an atom's unless the density has a maximum there.", "The values leave out spin–orbit coupling."], "structure": {"cell": {"a": 4.69, "c": 10.69}, "sites": [["La", "2a", 0, 0, 0], ["Zn", "4e", 0, 0, 0.389], ["Sn", "4d", 0, 0.5, 0.25]], "relaxed_in": "r²SCAN", "starting_structure": "a calculated one from the Alexandria database"}, "values": {"mean_charges_e": {"La": 1.5, "Zn": -0.24, "Sn": -0.52}, "mean_basin_volumes_Å3": {"La": 24.9, "Zn": 18.6, "Sn": 27.7}}, "ground_state": {"method": "r²SCAN", "program": "our DFT code", "energy_above_hull_meV_per_atom": 53, "magnetic_order": "none"}, "run_times": {"this_property": ["Our DFT code, r²SCAN single point with Bader charges (5 atoms, 864 k-points): 15 s on 4 vCPUs (Intel Xeon)."]}}